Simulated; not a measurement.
{"formula": "Co2Mn3Cr(PO4)6", "space_group": "P1", "property": "band gap", "method": {"name": "HSE06, without phonons or spin–orbit coupling", "program": "dft", "known_error": "In our tests on 44 magnetic insulators of 3d metals, HSE06 missed the measured gap, mostly an edge of absorption, by 0.7 eV on average, and was usually too wide."}, "notes": ["The least direct gap is taken within one spin.", "HSE06's band edges were sought on its k-mesh, at points where the ground state's bands lie at or near their edges, and where its own levels pointed to a narrower gap. So a place that symmetry doesn't fix is usually taken from those bands, and is only rough.", "Coordinates of k are in the reciprocal axes of the conventional cell.", "The remaining notes are on the crystal's structure and ground state.", "r²SCAN+U can choose the wrong magnetic order, or give one to a crystal that really has none.", "With a U, an order of the d orbitals can distort a crystal far more than it really does."], "caution": "The crystal's structure or ground state is in some doubt; see the notes after the results.", "structure": {"cell": {"a": 8.292, "b": 8.364, "c": 8.408, "alpha": 119.55, "beta": 90.29, "gamma": 119.17}, "sites": [["Co", "1a", 0, 0, 0], ["Co", "1a", 0.4962, 0.9946, 0.4944], ["Mn", "1a", 0.134, 0.7083, 0.8524], ["Mn", "1a", 0.6393, 0.7129, 0.3552], ["Mn", "1a", 0.8541, 0.2791, 0.137], ["Cr", "1a", 0.3561, 0.2771, 0.6365], ["P", "1a", 0.0361, 0.7812, 0.5322], ["P", "1a", 0.2467, 0.4953, 0.0376], ["P", "1a", 0.4594, 0.2145, 0.25], ["P", "1a", 0.5385, 0.7895, 0.7478], ["P", "1a", 0.7462, 0.496, 0.9579], ["P", "1a", 0.9488, 0.1984, 0.4491], ["O", "1a", 0.0437, 0.8098, 0.7293], ["O", "1a", 0.0783, 0.3148, 0.057], ["O", "1a", 0.1119, 0.1749, 0.4821], ["O", "1a", 0.1937, 0.6312, 0.0093], ["O", "1a", 0.2374, 0.9592, 0.55], ["O", "1a", 0.2614, 0.0536, 0.0927], ["O", "1a", 0.3025, 0.3665, 0.8779], ["O", "1a", 0.3767, 0.8177, 0.8029], ["O", "1a", 0.4081, 0.6693, 0.2398], ["O", "1a", 0.4477, 0.1721, 0.4102], ["O", "1a", 0.507, 0.5744, 0.6945], ["O", "1a", 0.513, 0.4485, 0.3315], ["O", "1a", 0.5618, 0.8274, 0.5818], ["O", "1a", 0.5859, 0.3138, 0.7603], ["O", "1a", 0.6153, 0.1806, 0.1746], ["O", "1a", 0.6757, 0.6091, 0.1168], ["O", "1a", 0.7406, 0.9757, 0.9129], ["O", "1a", 0.7446, 0.0059, 0.4196], ["O", "1a", 0.8169, 0.377, 0.9962], ["O", "1a", 0.8808, 0.818, 0.4954], ["O", "1a", 0.9113, 0.6853, 0.9492], ["O", "1a", 0.9334, 0.168, 0.2487], ["O", "1a", 0.9673, 0.4049, 0.6042], ["O", "1a", 0.9942, 0.5571, 0.371]], "relaxed_in": "r²SCAN+U (U = 2.3 eV on Co, 1.7 eV on Mn and 1 eV on Cr)", "starting_structure": "a calculated one from the Materials Project"}, "values": {"band_gap_eV": 2.07, "gap_type": "indirect", "valence_top_at": "zone-boundary point k = (0.5, −0.5, 0)", "conduction_bottom_at": "zone-boundary point k = (0, 0.5, 0)", "least_direct_gap_eV": 2.15, "least_direct_gap_at": "near k = (0, 0.33, 0)", "sizes_of_the_largest_moments_within_atomic_spheres_μB": {"Mn": 3.29, "Co": 2.68, "Cr": 2.41}}, "ground_state": {"method": "r²SCAN+U", "program": "dft", "energy_above_hull_meV_per_atom": 24, "band_gap_eV": 0.74, "magnetic_order": "ferrimagnetic", "kind_of_order_is_decided_in_this_method": false}, "notes_on_the_results": {"notes": ["Both edges belong to the majority spin.", "The remaining notes are on the crystal's structure and ground state.", "The crystal's relaxation began in space group R3 with 36 atoms in the primitive cell, and didn't keep that symmetry.", "The magnetic order is undecided, since the lowest states are too close to rank with confidence.", "In rougher runs, whose k-points may differ, another magnetic order lies only 2.3 meV per Co or Mn or Cr atom above the one that is given, and has a gap in r²SCAN+U that is about 0.3 eV wider."]}, "run_times": {"this_property": ["HSE06 single point with band energies (36 atoms, 3×3×3 k-mesh, bands at 7 k-points, spin-polarised): 5.2 min on 16 vCPUs (AMD EPYC)."]}}